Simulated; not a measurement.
{"formula": "MnRuAs", "space_group": "P-62m", "property": "surface energy and work function", "of": {"face": "(1 0 -1 0)", "termination": "Mn, with As at 0.39 Å beneath it as cut"}, "method": {"name": "r²SCAN on a slab", "program": "dft", "known_error": "In our r²SCAN tests on four faces of Fe and Ni, work functions were 0.25 to 1.0 eV too low, and Fe's mean surface energy matched measurement; other magnets' are untested."}, "notes": ["The slab was started in the crystal's magnetic order, and no other was tried at the face.", "The surface stress is rough: in our test on one face of a metal, it went from 0.8 to 1.9 N/m with the mesh and the thickness.", "The moments are sizes, for each element's outermost atoms, however deep those lie. Each is within a sphere whose radius is about 0.4 of its atom's shortest bond, so a change in that bond at the face changes the value by that alone.", "The cut breaks 17.0 Mn–As (2.68 Å), 17.0 Mn–Ru (2.86 Å) and 8.5 Ru–As (2.46 Å) bonds per nm², for the two new faces together.", "The slab is bare and stoichiometric. A learned potential (PET-OMat) chose its cut and starting positions, from which r²SCAN relaxed it. A reconstruction may have been missed, and no other thickness was tried.", "The remaining notes are on the crystal's structure and ground state.", "r²SCAN can give a metal moments that are too large, or that the real one lacks, and can choose the wrong order.", "r²SCAN's large moments on Mn made several metals' volumes over 5% too large in our tests."], "caution": "The crystal's structure or ground state is in some doubt; see the notes after the results.", "values": {"surface_energy_J_per_m2": 1.62, "work_function_eV": 4.23, "tensile_surface_stress_averaged_over_directions_N_per_m": 2.7, "outer_atoms_move_out_from_slab_middle_A": {"Mn": -0.17}, "moment_within_spheres_of_topmost_atoms_μB": {"Mn": 4.02}, "their_moment_within_spheres_in_the_crystal_μB": {"Mn": 3.9}}, "structure": {"cell": {"a": 6.518, "c": 3.611}, "sites": [["Mn", "3f", 0.4032, 0, 0], ["Ru", "3g", 0.743, 0, 0.5], ["As", "1a", 0, 0, 0], ["As", "2d", "1/3", "2/3", 0.5]], "relaxed_in": "r²SCAN", "starting_structure": "a measured one from the Crystallography Open Database", "slab": {"atoms": 18, "thickness_A": 11.3, "surface_cell": {"a": 3.61, "b": 6.52, "gamma": 90.0}}}, "ground_state": {"method": "r²SCAN", "program": "dft", "energy_above_hull_meV_per_atom": 0, "magnetic_order": "ferromagnetic"}, "notes_on_the_results": {"notes": ["The remaining notes are on the crystal's structure and ground state.", "Learned potentials relaxed some other structures of this formula and put them higher, and DFT didn't calculate them, so one may still be lower."]}, "run_times": {"this_property": ["The learned potential PET-OMat, first guess at the structure, which DFT may not use (9 atoms): 8 s on 4 vCPUs (Intel Xeon).", "The learned potential PET-OMat, screening and relaxations of candidate slabs, 3 runs (at most 96 atoms): from 38 s (1 face) to 4.9 min (11 faces) on 16 vCPUs (AMD EPYC), summing to 7.1 min.", "r²SCAN relaxation in a fixed cell (45 atoms, 25 k-points, spin-polarised, cell with vacuum, 6 steps): 10 s on one H100 GPU.", "r²SCAN relaxation in a fixed cell, 2 runs (spin-polarised, cell with vacuum, 5 steps): 98 s (27 atoms, 36 k-points) and 2.1 min (18 atoms, 60 k-points) on 16 vCPUs (Intel Xeon).", "r²SCAN single point, 5 runs (spin-polarised): from 22 s (9 atoms, 1,458 k-points) to 6.2 min (45 atoms, 64 k-points, cell with vacuum) on 16 vCPUs (Intel Xeon), summing to 11 min.", "r²SCAN single point (9 atoms, 1,728 k-points, spin-polarised): 9.2 min on 4 vCPUs (Intel Xeon Platinum 8259CL).", "Together these used 6.5 vCPU-hours and 10 s of an H100.", "These runs were for 3 cuts of its faces together."]}}